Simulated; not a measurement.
{"formula": "CeAlSi2", "space_group": "P-3m1", "property": "orbital make-up of the electronic states", "method": {"name": "r²SCAN, with Löwdin's projections of the states", "program": "our DFT code", "known_error": "In our tests on 61 crystals, our DFT code and VASP agreed within 0.05 eV on a centre and 1 point on a share nine times in ten, but another choice of orbitals often changes a share by 10 to 60% of itself, and typically moves a centre by 0.1 eV, or by 0.3 for an early metal's d and 0.7 for a metal's p."}, "notes": ["Our DFT code projects the states on free atoms' orbitals, made orthogonal by Löwdin's method, and our own script averages over energy, so counts and shares are approximate.", "A shell's centre is the mean energy of the middle 80% of its filled states, over all its element's atoms, and its marks are the means around their 10% and 90% points. Its count includes its share of the bonds, so a formally empty shell has one too.", "Energies are from the Fermi level, and states are counted down to −12 eV, or −17 for Ce 5d, Al 3p and Si 3p. A shell may have gaps between its marks, so its centre is a mean and needn't be a level. Weight in a distant band can pull a mark far out, and the centre too.", "Densities of states are of both spins, and are converged to about 5%, except beside narrow peaks and in dips. Those at the Fermi level are averaged over about 0.1 eV, so beside a steep edge they take in its tail.", "The rest of the states lies in shells that aren't named, such as most elements' outer s, or in no orbital, as between the atoms. Most metals' empty p shells aren't projected on, so their neighbours' counts and shares take in part of that weight.", "The d shell of Ce is wide enough to take in part of the neighbours' states, so its weight in the filled states and at the Fermi level can be too high.", "These states are calculated without spin–orbit coupling, which would split Ce 4f.", "The remaining notes are on the crystal's structure and ground state.", "r²SCAN leaves the 4f electron of trivalent Ce at the Fermi level, which can make an insulator a metal. A partly filled 4f shell has several states in r²SCAN, and a calculation can end in one that is up to 0.1 eV per atom above the lowest.", "r²SCAN can give a metal moments that are too large, or that the real one lacks, and can choose the wrong order."], "caution": "The crystal's structure or ground state is in some doubt; see the notes after the results.", "values": {"filled_shells": {"Ce 5d": {"electrons_per_atom": 2.4, "centre_eV": -2.69, "lower_mark_eV": -7.9, "upper_mark_eV": -0.6}, "Ce 4f": {"electrons_per_atom": 1.1, "centre_eV": -0.43, "lower_mark_eV": -1.8, "upper_mark_eV": -0.2}, "Al 3p": {"electrons_per_atom": 1.9, "centre_eV": -4.77, "lower_mark_eV": -9.4, "upper_mark_eV": -1.9}, "Si 3p": {"electrons_per_atom": 2.9, "centre_eV": -3.44, "lower_mark_eV": -7.0, "upper_mark_eV": -1.3}}, "states_at_the_fermi_level_per_eV_per_atom": 0.38, "mean_states_per_eV_per_atom_in_ranges_from_the_fermi_level": {"−1.5 to 0 eV": 0.47, "−0.3 to 0 eV": 0.69, "0 to 0.3 eV": 0.56, "0 to 1.5 eV": 1.75}, "shares_at_the_fermi_level_percent": {"Ce 4f": 43, "Ce 5d": 23, "Si 3p": 16, "Al 3p": 5, "the rest": 13}, "states_at_the_fermi_level_per_eV_per_atom_of_its_element": {"Ce 5d": 0.35, "Ce 4f": 0.66, "Al 3p": 0.077, "Si 3p": 0.12}}, "structure": {"cell": {"a": 4.146, "c": 11.201}, "sites": [["Ce", "2c", 0, 0, 0.1811], ["Al", "2d", "1/3", "2/3", 0.4169], ["Si", "2d", "1/3", "2/3", 0.0065], ["Si", "2d", "1/3", "2/3", 0.6451]], "relaxed_in": "r²SCAN", "starting_structure": "a calculated one from the Materials Project"}, "ground_state": {"method": "r²SCAN", "program": "our DFT code", "energy_above_hull_meV_per_atom": 0, "magnetic_order": "antiferromagnetic", "kind_of_order_is_decided_in_this_method": false}, "notes_on_the_results": {"notes": ["Within 1.5 eV of the Fermi level the density of states, per eV and atom and averaged over about 0.1 eV, is highest (3.64) at the upper end of that range. Within 1.5 eV of the Fermi level it is lowest (0.32) at −0.65 eV.", "The remaining notes are on the crystal's structure and ground state.", "The magnetic order is undecided, since the lowest states are too close to rank with confidence.", "A distortion to a lower symmetry strains the crystal by up to 0.3% and shifts atoms by up to 0.01 Å, which is averaged out in the structure that is given."]}, "run_times": {"this_property": ["Our DFT code, r²SCAN single point with density of states (16 atoms, 180 k-points, 864-point k-mesh for the density of states, spin-polarised): 6.0 min on 16 vCPUs (Intel Xeon)."]}}